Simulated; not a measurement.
{"formula": "IrSe2F", "space_group": "R3m", "property": "lattice thermal conductivity", "of": {"temperature_K": 600}, "method": {"name": "the phonons' Boltzmann equation with three-phonon, four-phonon and isotope scattering, and wave-like tunnelling between branches, on forces from r²SCAN+rVV10", "program": "The DFT code, phono3py 4.13 and FourPhonon 1.3, with our own scripts for the force constants", "known_error": "In our test of r²SCAN+rVV10 near 300 K on 14 crystals of layers or chains, and none of molecules, it was typically a factor of 1.4 from the measured value, and mostly too high."}, "notes": ["The crystal is taken as perfectly ordered, and any mixing of its elements on one kind of site, as in a solid solution, would usually lower the conductivity, and greatly if their masses differ widely.", "The conductivity is a mean over directions, for the perfect lattice as it is at 0 K, whether or not that survives to this temperature.", "The force constants were fitted to the forces in 150 randomly displaced supercells, with Born charges found by perturbation theory with r²SCAN.", "The strongest bonds set the cubic forces' share, which says little of a loosely held atom.", "The carriers' medians are weighted by the heat that each mode carries, and that of the free path needn't be the product of the other two. These medians follow whichever modes still carry the heat, so more scattering can raise them.", "Branches are counted from the lowest at each wavevector.", "The phonons' mesh has 3,969 wavevectors, and a listed mode's share of the heat is that of all its equivalent wavevectors together. The modes nearest Γ also stand for the longer waves that the mesh misses, so their shares, and those of the lowest frequencies, depend on the mesh. The four-phonon rates are sampled at random, so the lifetime and share of a mode that is scattered mostly that way can be far off.", "Tunnelling between branches is in the conductivity, and is left out of the shares of the heat and of the medians.", "An element's sites are numbered in the order in which the structure lists them.", "Wavevectors q are in the reciprocal axes of the conventional cell.", "The values leave out spin–orbit coupling.", "The remaining notes are on the crystal's structure and ground state.", "In our tests on compounds of Rh, Ir, Pd, Pt or Au with oxygen or a halogen, the gap in r²SCAN+rVV10 was typically 30 to 50% narrower than HSE06's, which may itself be too wide.", "With spin–orbit coupling a gap in r²SCAN+rVV10 is usually too narrow, so it needn't be nearer the real one than the gap without."], "caution": "Some of these results are doubtful; see the notes after them.", "values": {"conductivity_W_per_m_K": 4.0, "conductivity_by_axis_W_per_m_K": {"a": 5.7, "b": 5.7, "c": null}, "isotopically_pure_conductivity_W_per_m_K": 4.0, "conductivity_in_100_nm_grains_W_per_m_K": 2.8, "frequency_below_which_heat_is_carried_in_100_nm_grains_cm-1": {"50%": 59, "90%": 147}, "percent_of_heat_by_the_lowest_three_branches_in_100_nm_grains": 86, "lattice_thermal_diffusivity_mm2_per_s": 2.0, "isochoric_heat_capacity_MJ_per_m3_K": 1.99, "heat_carriers": {"median_free_path_nm": 26, "median_speed_km_per_s": 2.6, "median_lifetime_ps": 8.6, "percent_of_heat_capacity_that_carries_half_the_heat": 1.4}, "frequency_below_which_heat_is_carried_cm-1": {"50%": 47, "90%": 132}, "percent_of_heat_by_frequency_cm-1": {"0 to 20": 7, "20 to 40": 32, "40 to 60": 24, "60 to 80": 14, "80 to 100": 9, "100 to 120": 2, "120 to 140": 3, "140 to 160": 3, "160 to 180": 2, "over 180": 3}, "percent_of_heat_by_branch": {"1": 9, "2": 41, "3": 40, "4": 2, "5": 5, "6": 1, "7 to 12": 3}, "modes_that_carry_the_most_heat": [{"branch": 3, "at": "q = (1/21, 0, 0)", "equivalent_wavevectors": 6, "frequency_cm-1": 22, "speed_km_per_s": 4.5, "lifetime_ps": 48, "percent_of_heat": 3.4}, {"branch": 3, "at": "q = (1/21, 1/21, 1/3)", "equivalent_wavevectors": 12, "frequency_cm-1": 39, "speed_km_per_s": 4.3, "lifetime_ps": 27, "percent_of_heat": 2.7}, {"branch": 3, "at": "q = (1/21, 1/21, 0)", "equivalent_wavevectors": 6, "frequency_cm-1": 38, "speed_km_per_s": 4.4, "lifetime_ps": 39, "percent_of_heat": 2.1}, {"branch": 3, "at": "q = (1/21, 0, 1/3)", "equivalent_wavevectors": 6, "frequency_cm-1": 23, "speed_km_per_s": 4.2, "lifetime_ps": 31, "percent_of_heat": 1.9}, {"branch": 2, "at": "q = (1/21, 0, 0)", "equivalent_wavevectors": 6, "frequency_cm-1": 12, "speed_km_per_s": 2.4, "lifetime_ps": 92, "percent_of_heat": 1.8}, {"branch": 3, "at": "q = (0, 1/21, 1/3)", "equivalent_wavevectors": 6, "frequency_cm-1": 24, "speed_km_per_s": 4.2, "lifetime_ps": 30, "percent_of_heat": 1.8}, {"branch": 2, "at": "q = (1/21, 1/21, 1/3)", "equivalent_wavevectors": 12, "frequency_cm-1": 22, "speed_km_per_s": 2.4, "lifetime_ps": 44, "percent_of_heat": 1.4}, {"branch": 3, "at": "q = (2/21, 0, 0)", "equivalent_wavevectors": 6, "frequency_cm-1": 44, "speed_km_per_s": 4.4, "lifetime_ps": 25, "percent_of_heat": 1.3}], "heat_capacity_weighted_anharmonic_linewidth_percent_of_frequency": 6.4, "that_linewidth_without_four_phonon_scattering_percent": 1.2, "cubic_forces_at_classical_thermal_displacements_percent_of_harmonic": 21, "four_phonon_percent_of_heat_carrying_phonons_scattering": 34, "tunnelling_percent_of_conductivity": 3}, "structure": {"cell": {"a": 3.783, "c": 19.683}, "sites": [["Ir", "3a", 0, 0, 0], ["Se", "3a", 0, 0, 0.2649], ["Se", "3a", 0, 0, 0.7167], ["F", "3a", 0, 0, 0.8079]], "relaxed_in": "r²SCAN+rVV10", "starting_structure": "a calculated one from the Alexandria database"}, "ground_state": {"method": "r²SCAN+rVV10", "program": "dft", "energy_above_hull_meV_per_atom": 142, "magnetic_order": "none"}, "notes_on_the_results": {"notes": ["The lowest value by direction isn't settled, since much of it is tunnelling between modes, which this method overestimates across weakly bound layers or chains. So only the highest counts as a value.", "The conductivity would be 89% higher without four-phonon scattering, and 5% lower in the relaxation-time approximation. The rise without four-phonon scattering is more than those collisions' share suggests, partly since it rests on modes with little other scattering, which are sampled coarsely.", "Our own correction for the longest sound waves, which phono3py's mesh samples poorly, gives 6% of the conductivity.", "The grains' walls are taken to scatter every phonon. The conductivity in grains includes 0.11 W/(m K) of tunnelling, which was calculated again with the walls' scattering added to the modes' widths.", "By the fitted force constants, the lowest optical mode at Γ is 117 cm⁻¹, moving the atoms mostly perpendicular to c, with 93% of its kinetic energy on F; and the lowest mode of the waves that double the cell, at q = (0, 0, 3/2), is 21 cm⁻¹, moving the atoms mostly perpendicular to c, with 54% of its kinetic energy on Ir and 43% on Se (22% on Se2 and 21% on Se1). Under 40 cm⁻¹ the fit can be off by tens of cm⁻¹, and can hide a weak instability. A mode can be low because its atoms are heavy, so these shares needn't show which atom is held most loosely.", "At 600 K its phonons are strongly damped. Heat then also shifts their frequencies, which is left out, and can change the value by a third or more.", "A separate calculation of its harmonic spectrum, by frozen waves, found no imaginary mode at its own wavevectors."]}, "run_times": {"this_property": ["Drawing of randomly displaced supercells: 1 s on 4 vCPUs (AMD EPYC).", "r²SCAN+rVV10 single point, 66 runs: from 8 s (24 atoms, 18 k-points) to 44 s (32 atoms, 12 k-points) on 16 vCPUs (Intel Xeon), summing to 16 min.", "r²SCAN+rVV10 single point, 88 runs: from 9 s (16 atoms, 18 k-points) to 36 s (28 atoms, 10 k-points) on 4 vCPUs (Intel Xeon), summing to 33 min.", "r²SCAN DFPT permittivity and Born charges with their ground state (4 atoms, 196 k-points, 784-point k-mesh for the density and further k-points of its own for the field's response): 69 s on 4 vCPUs (Intel Xeon).", "phono3py and FourPhonon, phonon Boltzmann transport with three-phonon scattering and randomly sampled four-phonon processes, after a fit of force constants to given forces (4 atoms, 3,969 three-phonon q-points): 4.3 min on 16 vCPUs (Intel Xeon).", "Together these used 7.7 vCPU-hours."]}}